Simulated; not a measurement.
{"formula": "FrNiNbO2F4", "space_group": "C2", "property": "orbital make-up of the electronic states", "method": {"name": "r²SCAN+U (U = 2.4 eV on Ni), with Löwdin's projections of the states", "program": "our DFT code", "known_error": "In our tests on eleven compounds of Cr to Ni, VASP's U, which acts on other orbitals than our DFT code's, gave the d states 1 to 9 points more of the valence edge, in one made the lowest empty state another band's, and moved the d states' centre up by up to 0.4 eV and the anion's p down by up to 0.6 in the five where those were compared, while another choice of orbitals often changes a share by 10 to 60% of itself."}, "notes": ["Our DFT code projects the states on free atoms' orbitals, made orthogonal by Löwdin's method, and our own script averages over energy, so counts and shares are approximate.", "A shell's centre is the mean energy of the middle 80% of its filled states, over all its element's atoms, and its marks are the means around their 10% and 90% points. Its count includes its share of the bonds, so a formally empty shell has one too.", "What a shell has below the lowest energy that is counted, as in the 2s bands of N, O and F, is left out, so its count can be short.", "Energies are from the valence-band top, and states are counted down to −12 eV. A shell may have gaps between its marks, so its centre is a mean and needn't be a level. Weight in a distant band can pull a mark far out, and the centre too.", "The U lowers the filled states of the shell that it acts on and raises the empty ones, so these figures depend on its size.", "The shares of the highest filled and the lowest empty state are means over any states that are degenerate with them. Those within 0.3 eV can differ, since a flatter band nearby can outweigh that state.", "The rest of the states lies in shells that aren't named, such as most elements' outer s, or in no orbital, as between the atoms. Most metals' empty p shells aren't projected on, so their neighbours' counts and shares take in part of that weight.", "The values leave out spin–orbit coupling.", "The remaining notes are on the crystal's structure and ground state.", "Nearly all the compounds of Fr from which the hull is built are copies of like elements' compounds, so a missing competing phase is likelier than usual.", "In our tests on five chlorides and bromides, the gap in r²SCAN with a U was up to 1.5 eV too narrow. We have tested no fluoride, whose gap may be several eV too narrow.", "r²SCAN+U can choose the wrong magnetic order, or give one to a crystal that really has none."], "values": {"filled_shells": {"Ni 3d": {"electrons_per_atom": 8.1, "centre_eV": -1.78, "lower_mark_eV": -4.7, "upper_mark_eV": -0.3}, "Nb 4d": {"electrons_per_atom": 2.4, "centre_eV": -3.75, "lower_mark_eV": -5.6, "upper_mark_eV": -1.3}, "O 2p": {"electrons_per_atom": 4.8, "centre_eV": -2.02, "lower_mark_eV": -4.5, "upper_mark_eV": -0.6}, "F 2p": {"electrons_per_atom": 5.7, "centre_eV": -3.39, "lower_mark_eV": -5.4, "upper_mark_eV": -1.3}}, "shares_within_0.3_eV_of_the_valence_band_top_percent": {"Ni 3d": 51, "F 2p": 27, "O 2p": 19, "Nb 4d": 2, "the rest": 2}, "shares_within_0.3_eV_of_the_conduction_band_bottom_percent": {"Nb 4d": 77, "O 2p": 10, "F 2p": 7, "Ni 3d": 3, "the rest": 3}, "shares_of_the_highest_filled_state_percent": {"Ni 3d": 51, "F 2p": 34, "O 2p": 12, "Nb 4d": 2, "the rest": 2}, "shares_of_the_lowest_empty_state_percent": {"Nb 4d": 78, "O 2p": 8, "F 2p": 7, "Ni 3d": 5, "the rest": 2}}, "structure": {"cell": {"a": 10.442, "b": 10.627, "c": 7.437, "beta": 134.89}, "sites": [["Fr", "2a", 0, 0, 0], ["Fr", "2b", 0, 0.2562, 0.5], ["Ni", "4c", 0.0006, 0.6228, 0.7513], ["Nb", "4c", 0.2429, 0.3811, 0.2605], ["O", "2a", 0, 0.3112, 0], ["O", "2b", 0, 0.9138, 0.5], ["O", "4c", 0.1891, 0.4993, 0.3673], ["F", "2a", 0, 0.6935, 0], ["F", "2b", 0, 0.5572, 0.5], ["F", "4c", 0.1998, 0.7441, 0.8868], ["F", "4c", 0.2003, 0.4923, 1.0045], ["F", "4c", 0.2027, 0.7465, 0.5064]], "relaxed_in": "r²SCAN+U (U = 2.4 eV on Ni)", "starting_structure": "a guess, made by putting other elements into another crystal's structure, with its cell estimated from like compounds, by learned potentials and a fit to DFT's volumes"}, "ground_state": {"method": "r²SCAN+U", "program": "our DFT code", "energy_above_hull_meV_per_atom": 0, "magnetic_order": "antiferromagnetic"}, "run_times": {"this_property": ["Our DFT code, r²SCAN+U single point with density of states (36 atoms, 48 k-points, 384-point k-mesh for the density of states, spin-polarised): 7.9 min on 16 vCPUs (Intel Xeon)."]}}